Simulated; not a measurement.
{"formula": "Hf2SnC", "space_group": "P6_3/mmc", "property": "the elastic constants, and the bulk, shear and Young's moduli", "method": {"name": "small strains, starting from the crystal as relaxed in AM05", "program": "VASP 6.6.1", "run_in": "AM05", "as_run": ["VASP strained the relaxed crystal, in AM05."], "in_general": "The cell is strained slightly along each independent direction, its atoms are relaxed, and the elastic constants are read from the stresses, in the ground state's own method and magnetic order. The moduli are Hill's means for a dense polycrystal at 0 K. They say how a perfect crystal gives at first, and nothing of when it yields or breaks. Our DFT code, VASP or ABINIT gives the forces and stresses, and our own scripts fit the constants to them. Outside our DFT code they also relax the atoms, and they correct VASP's stress for its cutoff."}, "notes": ["VASP strained the relaxed crystal, in AM05."], "structure": {"cell": {"a": 3.301, "c": 14.337}, "sites": [["Hf", "4f", "1/3", "2/3", 0.5851], ["Sn", "2c", "1/3", "2/3", 0.25], ["C", "2a", 0, 0, 0]], "relaxed_in": "AM05", "starting_structure": "a calculated one from the Materials Project"}, "values": {"bulk_modulus_in_GPa": 151, "shear_modulus_in_GPa": 95, "Young's_modulus_in_GPa": 236}, "notes_on_the_results": {"notes": ["Elastic constants in GPa (atoms relaxed under strains of about 2%, x along a and y in the plane of a and b): C₁₁ = 263, C₁₂ = 68.4, C₁₃ = 110, C₃₃ = 265, C₄₄ = 108.", "A polycrystal, by Hill's mean: bulk modulus 151 GPa, shear modulus 95.1 GPa, Young's modulus 236 GPa, Poisson's ratio 0.24."]}, "run_times": {"this_calculation": ["The learned potential PET-OMat, finite-difference Hessian to precondition DFT's relaxation, 4 runs (8 atoms): 10 to 11 s each on 4 vCPUs (AMD EPYC), summing to 41 s.", "VASP, AM05 relaxation in a fixed cell for the elastic constants, 4 runs (8 atoms, 2,000 k-points, 3 steps): 4.0 to 23 min each on 16 vCPUs, summing to 48 min.", "Together these used 13 vCPU-hours."]}}